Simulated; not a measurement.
{"formula": "Rb2NiO2", "space_group": "I4/mmm", "property": "magnetic ordering temperature, exchange couplings and magnons", "method": {"name": "r²SCAN+U (U = 2.4 eV on Ni) fit to collinear orders' energies, with a classical Monte Carlo", "program": "The DFT code and UppASD 6.0.2", "known_error": "On oxides and fluorides with a U it was mostly too low, and came within a quarter of the measured ordering temperature for 7 of 9 in our first test but only 1 of 11 in a second, where it gave 0.1 to 2 times the measured one, and it was far too high for a ferromagnetic iodide."}, "notes": ["The couplings are from the energies of collinear orders, with the relaxed crystal held. 14 runs were made, in cells of up to 20 atoms. The k-meshes have 24 to 60 points.", "The Curie–Weiss temperature is much rougher than an ordering temperature, and can have the wrong sign where couplings compete.", "A coupling's neighbours are the number of such pairs that an atom of its first site has, on average.", "With the same couplings, quantum spins S would have mean-field and Curie–Weiss temperatures (S + 1)/S times as large as these classical ones.", "With a U the couplings and magnons may still be too strong. Classical spins order too low, which can hide that in the temperature.", "The remaining notes are on the crystal's structure and ground state.", "In our tests on oxides, the gap in r²SCAN with a U missed measured ones by 0.5 eV on average, and was about as often too wide as too narrow.", "r²SCAN+U can choose the wrong magnetic order, or give one to a crystal that really has none."], "caution": "Some of these results are doubtful; see the notes after them.", "values": {"neel_temperature_K": 1.1, "mean_field_temperature_K": 8.2, "curie_weiss_temperature_K": -22, "model_keeps_the_order": true, "magnon_bandwidth_meV": 2.1, "fastest_magnon_speed_km_per_s": 0.54, "mean_spins_with_what_they_induce_μB": {"Ni": 2.0}, "chief_couplings": [{"pair": "Ni–Ni", "distance_Å": 4.14, "neighbours": 4, "spins": "opposed", "J_meV": -0.96}, {"pair": "Ni–Ni", "distance_Å": 5.86, "neighbours": 4, "spins": "parallel", "J_meV": -0.43}, {"pair": "Ni–Ni", "distance_Å": 7.21, "neighbours": 8, "spins": "half opposed", "J_meV": 0.0}, {"pair": "Ni–Ni", "distance_Å": 8.28, "neighbours": 4, "spins": "parallel", "J_meV": 0.0}]}, "structure": {"cell": {"a": 4.142, "c": 13.169}, "sites": [["Rb", "4e", 0, 0, 0.3458], ["Ni", "2a", 0, 0, 0], ["O", "4e", 0, 0, 0.1287]], "relaxed_in": "r²SCAN+U (U = 2.4 eV on Ni)", "starting_structure": "a measured one from the Crystallography Open Database"}, "ground_state": {"method": "r²SCAN+U", "program": "dft", "energy_above_hull_meV_per_atom": 0, "magnetic_order": "antiferromagnetic"}, "notes_on_the_results": {"notes": ["They are fitted to E = −Σ J e·e over pairs of unit vectors, so a positive J favours parallel spins. There are 4 couplings, out to 8.3 Å, which take in those of longer bonds. The fit misses the energies by 0.00 meV per spin, where those energies span 3.9 meV per spin.", "All of one atom's couplings add up to: Ni +2.12 meV. In such a sum each counts as positive where it favours this order. In the model, parallel spins lie 3.8 meV per spin above this order, with the structure held.", "In the model this order is stable against every small turn, so no spiral, canting or other order lies lower.", "In one direction its order has next to no stiffness, since its layers or chains are hardly coupled or since couplings cancel, and a lone layer or chain of such spins never quite orders. So the Monte Carlo's figure is only an estimate: the temperature at which the order spreads across the finite sample that was simulated, or across one of its layers. Whether and where the real crystal orders would depend on its anisotropy and on quantum fluctuations, which are left out. Couplings that oppose this order cancel 45% of those that favour it. The Monte Carlo's figure is sensitive to errors in that share.", "The magnons are from linear spin-wave theory without anisotropy. The long waves' speed in the slowest direction couldn't be settled.", "The remaining notes are on the crystal's structure and ground state.", "Learned potentials relaxed some other structures of this formula and put them higher, and DFT didn't calculate them, so one may still be lower.", "The lowest calculated mixture of competing phases rests on the fitted energy of Ni, with which that metal's compounds are usually off by 0.1 eV for each of its atoms, and seldom by over 0.3. Alloys and other metal-rich compounds of Ni are left out in r²SCAN+U, and one of them might lower the mixture."]}, "run_times": {"this_property": ["r²SCAN+U single point, 12 runs (spin-polarised): from 7 s (10 atoms, 50 k-points) to 28 s (20 atoms, 24 k-points) on 4 vCPUs (AMD EPYC), summing to 3.2 min.", "r²SCAN+U single point, 2 runs (20 atoms, 36 k-points, spin-polarised): 9 to 10 s each on 16 vCPUs (AMD EPYC).", "UppASD, classical Heisenberg Monte Carlo temperature scan with the model's ground state and spin waves, 2 runs (2 spins and 20 couplings per cell, supercells of some thousands of spins): 28 s to 5.7 min each on 16 vCPUs (AMD EPYC).", "Together these used 1.9 vCPU-hours."]}}